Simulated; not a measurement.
{"formula": "Sb2OTe2", "space_group": "C2/m", "property": "refractive index and optical absorption", "method": {"name": "r²SCAN with spin–orbit coupling, by independent particles, with the shift that would give HSE06's gap without the coupling, and without excitons, local fields or phonons", "program": "dft", "known_error": "In our tests it missed 15 measured gaps of compounds of Tl, Pb or Bi by 0.4 eV on average, mostly too low, and eight refractive indices were 4% too high."}, "notes": ["Each transition is smeared by 0.1 eV, which limits how well an onset is placed.", "Local fields would lower the index and the absorption most for light polarised perpendicular to its layers. In our tests on four layered semiconductors, that index less the one within the layers was 0.2 to 0.6 too high, so a large birefringence may be half the real one, and a small one many times too small or of the wrong sign.", "The remaining notes are on the crystal's structure and ground state.", "The ground state's two gaps alone don't show whether spin–orbit coupling has inverted the bands.", "Without spin–orbit coupling, a narrow gap in r²SCAN+rVV10 of a compound of Sb, Te, Hg or Tl can be too wide as well as too narrow."], "values": {"refractive_index_at_long_wavelengths": 4.06, "electronic_permittivity": 16.5, "refractive_index_at_589_nm": 4.91, "refractive_index_at_589_nm_by_polarisation": {"at 5° from a": 4.27, "along b": 5.28, "nearly perpendicular to the ab plane": 5.2}, "birefringence_at_long_wavelengths": 0.316, "birefringence_at_589_nm": 1.014, "abbe_number": null, "onset_of_direct_absorption_at_1_per_μm_eV": 0.55, "onset_above_band_gap_eV": 0.17, "onset_of_direct_absorption_at_10_per_μm_eV": 1.68, "direct_absorption_at_589_nm_per_μm": 31, "efficiency_of_an_ideal_solar_cell_0.5_μm_thick_by_direct_absorption_percent": 8.1}, "structure": {"cell": {"a": 12.039, "b": 4.227, "c": 11.207, "beta": 103.61}, "sites": [["Sb", "4i", 0.1138, 0, 0.3781], ["Sb", "4i", 0.2087, 0, 0.8801], ["O", "4i", 0.2591, 0, 0.0641], ["Te", "4i", 0.351, 0, 0.4078], ["Te", "4i", 0.4268, 0, 0.8213]], "relaxed_in": "r²SCAN+rVV10", "starting_structure": "a guess, made by putting other elements into another crystal's structure, and relaxing or resizing it with learned potentials"}, "ground_state": {"method": "r²SCAN+rVV10", "program": "dft", "energy_above_hull_meV_per_atom": 50, "magnetic_order": "none"}, "notes_on_the_results": {"notes": ["Every transition is moved up by 0.19 eV, which without the coupling would make the least direct gap 0.50 eV, as in HSE06. The coupling narrows r²SCAN's least direct gap by 0.03 eV, to 0.28 eV, which the shift makes 0.46 eV. It narrows r²SCAN's band gap by 0.03 eV, and the same change turns the 0.41 eV in HSE06 into 0.38 eV.", "The polarisations' onsets lie close together: their spread, from where one reaches 1 per μm to where all do, is 0.06 eV.", "Up to 7 eV, the mean ε₂, smoothed by 0.1 eV, has a peak of 24 at 3.0 eV.", "Light of 589 nm lies above the direct gap, so the index there is the real part of a complex one, which we haven't tested and which can change fast with the wavelength. The mean index doesn't rise from 656 nm to 486, where it is 4.89 and 4.73, so it has no Abbe number.", "Sunlight (AM1.5G) offers 67.2 mA/cm² above the band gap of 0.38 eV, of which a film 500 nm thick on a mirror, with no reflection at its front, absorbs 63.8 by direct transitions. With only the radiative loss of a perfect absorber with that gap, a film's efficiency would be 8.1%.", "Without the coupling, by the same functional and shift, absorption would reach 1 per μm at 0.62 eV, which is 0.21 eV above its band gap of 0.41 eV; the spread between polarisations would be 0.24 eV; at 589 nm the absorption would be 31 per μm and the index 5.05; a film's efficiency would be 8.9%.", "The onsets share the error of HSE06's gap. In our tests on 27 semiconductors to which it gave under 1 eV, HSE06 missed the measured gap by 0.2 eV on average."]}, "run_times": {"this_property": ["r²SCAN single point, 2 runs (10 atoms): 10 s (36 k-points) and 22 s (150 k-points) on 4 vCPUs (AMD EPYC).", "r²SCAN single point with band energies, 2 runs (10 atoms, 96 k-points): 9 s (bands at 51 k-points) and 17 s (bands at 159 k-points) on 16 vCPUs (AMD EPYC).", "HSE06 single point with band energies, 4 runs (10 atoms, 81 k-points): from 24 s (bands at 1 k-point) to 38 s (bands at 9 k-points) on 16 vCPUs (AMD EPYC), summing to 2.1 min.", "r²SCAN+SOC single point with band energies (10 atoms, 81 k-points, with a search for the band edges over many further k-points): 25 s on 16 vCPUs (AMD EPYC).", "r²SCAN+SOC ground state and band symmetries (10 atoms, 144 k-points): 97 s on 16 vCPUs (AMD EPYC).", "r²SCAN+SOC single point with independent-particle optics (10 atoms, 150 k-points, 1,200-point k-mesh for the optics, 236 bands): 5.8 min on 16 vCPUs (AMD EPYC).", "r²SCAN single point with independent-particle optics (10 atoms, 150 k-points, 1,200-point k-mesh for the optics, 118 bands): 51 s on 16 vCPUs (AMD EPYC).", "r²SCAN single point with independent-particle optics (10 atoms, 120 k-points, 60-point k-mesh for the optics, 118 bands, k·p interpolation between the k-points): 71 s on 4 vCPUs (AMD EPYC).", "Together these used 3.1 vCPU-hours."]}}